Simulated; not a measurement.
{"conductor": "Al3Li (L12)", "grain_boundary": "asymmetric 35.4° boundary (1 -4 1)/(-11 -4 5) (Σ27)", "series": ["Asymmetric high-angle grain boundaries in Al3Li (L12)", "The asymmetric 35.4° boundary (1 -4 1)/(-11 -4 5) (Σ27) in cubic conductors"], "method_of_the_energies": "Plane-wave PAW DFT in our DFT code, at 0 K, without vibrations or spin–orbit coupling. The periodic cell has 380 atoms, and two boundaries about 15 Å apart, which an inversion makes alike. r²SCAN relaxed its atoms (to 0.015 eV/Å, on a coarser mesh, and without the program's test for saddles) and its third vector. The energies are single points on a mesh of 48 k-points in the whole zone, in 2 layers along the normal, with a Gaussian smearing of 0.15 eV extrapolated to none, and with the search for lower electronic states on. Those in PBEsol and RPBE are on r²SCAN's structures, scaled evenly to each method's own bulk volume. The plane waves fade out smoothly around 450 eV in r²SCAN, 450 eV in PBEsol and 450 eV in RPBE. The boundary's energy is the excess over the perfect crystal, on the same k-points in the plane, so that much of their error cancels.", "method_of_the_resistance": "Landauer transmission at zero bias between two semi-infinite perfect crystals, from plane-wave PAW DFT in our DFT code, in r²SCAN, PBEsol and LAK (the meta-GGA of Lebeda, Aschebrock and Kümmel), all on one structure. The junction's potential comes from a slab of 576 atoms, with about 15 Å or more of each crystal, k-points that span 38 Å or more, a Gaussian smearing of 0.1 eV and no search for lower electronic states. Each crystal's potential comes from a bulk run of its own. The plane waves fade out smoothly around 300 eV in r²SCAN, 300 eV in PBEsol and 570 eV in LAK. The conductance per area, G, is averaged over the electrons' energies at 300 K, with the atoms at rest, and is summed over 26 inequivalent k-points in r²SCAN, on a fixed mesh of 8×6. With G₁ and G₂ the perfect crystals' ballistic conductances, the specific resistance is 1/G − (1/G₁ + 1/G₂)/2, a formula that takes the arriving electrons' directions to be randomised. 1 fΩ m² is 10⁻¹⁵ Ω m². The junction is one boundary of the periodic cell, cut midway to the next on each side, and not relaxed again. The program's second, refined self-consistent run was left out.", "structure_found_by": "Learned potentials only proposed the structures. 4 independent searches, and one more from their best, made 6,376 trials on the learned NEP89 and PET-MAD-XS, many with annealing, that varied the grains' slide and the boundary's number of atoms, and exchanged unlike atoms, at the crystal's own composition. The learned PET-MAD ranked the best, and another learned potential annealed the lowest again. r²SCAN relaxed 23 candidates, and this is the lowest that ended soundly, as the relaxation's mesh ranked them. No larger repeat was tried, and the search kept the boundary to a layer about 10 Å thick.", "tests": "These tests began from our usual meshes, which have a single layer of k-points along the normal. We tested one randomly drawn high-angle boundary in each of nine conductors, in r²SCAN. Grains about 1.7 times as thick changed the energy by at most 3%. Outside MoSi2, they changed the resistance by 4% in Cu and by under 2% in the rest. In six, 18 Å of each crystal in place of 11, and a finer sum over k-points, each changed the resistance by under 1%. MoSi2's changed by 7% with a longer slab and by 2% with a finer sum. Searches twice as long, from other seeds, changed the energy by at most 1.9% for eight boundaries in elemental metals and eight in compounds, but two of their resistances by 5 and 9%. For one boundary each in CoAl, RhAl, IrAl, NiSi and NiSi2, 22 Å of each crystal in place of 15 changed the resistance by at most 0.4%, though a crystal's potential had strayed by up to 0.5 eV. On 15 ordered grain boundaries in 11 conductors, 25 Å of each crystal in the slab changed the resistance by at most 0.5%. As a second code, SIESTA with TBtrans repeated 21 of our smaller general boundaries and faults in PBEsol, on the same structures and by the same formula. Of those, 9 had guests, and all were drawn at random. Our DFT code's whole resistance differed from SIESTA's by a median 0.9%, and by at most 19%.", "lab_check": "We found no usable measurement of the resistance of a boundary or fault in such a compound. On elemental metals' clean boundaries this method missed its lab check, as in earlier studies, since real polycrystals resisted up to several times as much. These energies haven't been compared with measurements.", "geometry": {"chosen": "At random, from the boundaries with unlike planes on the two sides that fit a small periodic cell, are turned by over 15° and lie over 10° from a symmetric one, leaving out those near Σ3 to Σ11. It stands for a general boundary, but isn't a draw from a real film's.", "lower grain": {"plane": "(1 -4 1)", "along_x": "[-1 -1 -3]"}, "upper grain": {"plane": "(-11 -4 5)", "along_x": "[-1 -1 -3]"}, "disorientation_deg": 35.4, "that_smallest_equivalent_rotation's_axis_from_the_boundary's_normal_deg": 18, "sigma": 27, "largest_strain_of_either_grain_in_the_plane_percent": 0.0, "r²SCAN_lattice_constants_A": [4.001, 4.001, 4.001]}, "energy_J_m2": {"r²SCAN": 0.63, "PBEsol": 0.63, "RPBE": 0.55}, "resistance": {"r²SCAN": {"specific_resistance_fOhm_m2": 0.794, "conductance_per_fOhm_m2": 0.531, "perfect_crystal's_ballistic_conductance_per_fOhm_m2": 0.918, "percent_of_channels_reflected": 42.2, "percent_that_must_reflect_for_want_of_a_channel_at_the_same_wavevector_of_this_cell": 3.0, "change_in_the_resistance_on_every_other_k_point_percent": 2.2}, "PBEsol": {"specific_resistance_fOhm_m2": 0.751, "conductance_per_fOhm_m2": 0.5508, "perfect_crystal's_ballistic_conductance_per_fOhm_m2": {"lower grain": 0.938, "upper grain": 0.941}, "percent_of_channels_reflected": {"lower grain": 41.3, "upper grain": 41.5}, "percent_that_must_reflect_for_want_of_a_channel_at_the_same_wavevector_of_this_cell": {"lower grain": 3.0, "upper grain": 3.0}, "change_in_the_resistance_on_every_other_k_point_percent": 1.8}, "LAK": {"specific_resistance_fOhm_m2": 0.828, "conductance_per_fOhm_m2": 0.5153, "perfect_crystal's_ballistic_conductance_per_fOhm_m2": 0.899, "percent_of_channels_reflected": 42.7, "percent_that_must_reflect_for_want_of_a_channel_at_the_same_wavevector_of_this_cell": 3.0, "change_in_the_resistance_on_every_other_k_point_percent": 2.9}}, "its_range_across_methods_as_percent_of_their_mean": 9.7, "resistivity_that_one_such_boundary_across_a_line_every_10_nm_would_add_uOhm_cm": {"r²SCAN": 7.94, "PBEsol": 7.51, "LAK": 8.28}, "resistance_over_that_of_a_wall_that_scatters_every_electron_at_random": {"r²SCAN": 0.73, "PBEsol": 0.71, "LAK": 0.74}, "copper_by_the_same_methods": {"of": "the same boundary", "specific_resistance_fOhm_m2": {"r²SCAN": 0.167, "PBEsol": 0.168, "LAK": 0.171}, "this_one's_over_that": {"r²SCAN": 4.8, "PBEsol": 4.5, "LAK": 4.8}}, "another_form_of_this_boundary": {"about": "In r²SCAN, the highest form on which one of the searches ended, as the relaxation's mesh ranked them.", "energy_J_m2": 0.66, "specific_resistance_fOhm_m2": 0.8}, "the_boundary": {"about": "In r²SCAN, against the perfect crystal with as many atoms. An atom is disturbed if its dozen or so nearest neighbours lie, as a root mean square, over 0.28 Å from their places on either side, where one of the wrong element counts as missing.", "repeat's_area_A2": 203.7, "excess_volume_A3_per_A2": 0.45, "disturbed_atoms_per_nm2": 43.2, "thickness_of_their_layer_A": 8.0, "change_in_pairs_within_3.42_A_per_nm2": {"Li–Li": 7.9, "Li–Al": -15.7, "Al–Al": -6.4}, "shortest_distances_A": {"Li–Li": {"here": 2.7, "in_the_bulk": 4.0}, "Li–Al": {"here": 2.59, "in_the_bulk": 2.83}, "Al–Al": {"here": 2.55, "in_the_bulk": 2.83}}, "roomiest_hole's_distance_to_its_atoms_A": {"here": 2.26, "in_the_bulk": 2.0}}, "structure": {"repeat_in_the_plane_A": [[13.2696, 0.0, 0.0], [-6.0317, 15.3541, 0.0]], "lower_crystal": {"fills_the_heights_below_A": -0.236, "vectors_A": [[2.4126, 5.118, 0.0], [-10.857, 5.118, 0.0], [-3.619, -1.4217, 0.943]], "atoms_A": [["Li", 0.603, 10.663, 1.415], ["Al", -0.603, 12.795, 0.0], ["Al", -1.81, 11.8, 2.358], ["Al", -1.81, 10.236, 0.0]]}, "atoms_between_A": [["Al", -1.809, 10.225, -0.01], ["Al", -0.601, 12.797, -0.008], ["Al", 6.635, 0.0, 0.0], ["Al", -3.016, 7.677, 0.0], ["Al", 7.839, 2.557, 0.008], ["Al", 9.047, 5.129, 0.01], ["Li", 1.799, 6.971, 0.459], ["Al", 0.598, 4.414, 0.459], ["Li", -0.611, 1.858, 0.479], ["Al", 5.427, 14.65, 0.485], ["Al", 3.014, 9.52, 0.486], ["Li", 4.22, 12.087, 0.492], ["Al", 4.222, 1.136, 0.907], ["Al", -3.012, 13.929, 0.92], ["Al", -4.217, 11.367, 0.926], ["Al", 5.428, 3.7, 0.928], ["Al", 6.633, 6.259, 0.936], ["Al", 7.839, 8.812, 0.944], ["Li", 0.606, 10.656, 1.422], ["Al", 10.251, 2.987, 1.43], ["Li", -1.811, 5.545, 1.434], ["Al", -0.599, 8.112, 1.438], ["Al", 1.804, 13.21, 1.444], ["Li", 9.044, 0.431, 1.446], ["Al", 3.013, 4.853, 1.852], ["Al", 1.8, 2.286, 1.859], ["Al", -5.429, 15.075, 1.869], ["Al", 6.627, 12.521, 1.888], ["Al", 4.212, 7.399, 1.89], ["Al", 5.422, 9.952, 1.905], ["Al", -1.785, 11.79, 2.306], ["Li", 7.859, 4.126, 2.319], ["Al", 6.636, 1.538, 2.322], ["Li", -3.012, 9.219, 2.331], ["Li", -0.601, 14.346, 2.337], ["Al", 9.044, 6.674, 2.363], ["Al", 0.601, 5.988, 2.837], ["Al", 1.816, 8.532, 2.848], ["Al", 11.449, 0.858, 2.848], ["Al", -0.616, 3.42, 2.85], ["Al", 4.209, 13.668, 2.854], ["Al", 3.015, 11.089, 2.856], ["Li", -4.246, 12.953, 3.229], ["Li", 4.206, 2.699, 3.231], ["Al", 5.407, 5.277, 3.285], ["Al", 3.016, 0.16, 3.292], ["Al", 7.82, 10.369, 3.297], ["Li", 6.63, 7.827, 3.305], ["Al", 1.781, 14.792, 3.786], ["Al", -1.83, 7.109, 3.79], ["Al", -0.604, 9.669, 3.801], ["Al", 0.573, 12.19, 3.801], ["Al", 10.217, 4.542, 3.803], ["Al", 9.035, 1.993, 3.827], ["Al", 1.855, 3.873, 4.178], ["Li", 0.635, 1.273, 4.193], ["Li", 5.433, 11.561, 4.228], ["Li", 3.009, 6.428, 4.257], ["Al", 6.618, 14.109, 4.278], ["Al", 4.273, 8.956, 4.322], ["Al", 6.638, 3.136, 4.525], ["Al", -3.02, 10.808, 4.534], ["Al", -1.842, 13.34, 4.599], ["Al", 5.398, 0.582, 4.642], ["Al", 7.801, 5.663, 4.673], ["Al", 9.031, 8.26, 4.686], ["Li", -0.631, 5.044, 5.173], ["Al", 11.431, 2.394, 5.189], ["Li", 1.795, 10.035, 5.196], ["Al", 2.992, 12.704, 5.209], ["Al", 0.584, 7.539, 5.26], ["Li", 4.154, 15.293, 5.265], ["Al", 4.202, 4.258, 5.567], ["Al", 7.83, 11.999, 5.58], ["Al", -4.198, 14.5, 5.602], ["Al", 5.458, 6.826, 5.665], ["Al", 3.109, 1.725, 5.727], ["Al", 6.77, 9.423, 5.794], ["Li", 0.426, 13.805, 6.057], ["Al", 10.101, 6.124, 6.133], ["Li", -1.882, 8.606, 6.154], ["Al", 7.661, 0.945, 6.192], ["Al", 0.62, 2.914, 6.317], ["Al", -0.929, 11.283, 6.38], ["Li", 8.877, 3.519, 6.465], ["Al", 4.285, 10.616, 6.487], ["Al", 1.781, 5.442, 6.626], ["Al", 12.888, 0.316, 6.639], ["Al", 3.059, 7.901, 6.663], ["Al", 5.308, 13.332, 6.675], ["Al", -3.614, 10.621, 7.049], ["Al", 6.151, 3.125, 7.074], ["Al", -2.209, 13.703, 7.259], ["Al", 1.56, 11.688, 7.323], ["Al", 7.29, 5.934, 7.409], ["Al", 11.433, 3.875, 7.437], ["Al", 5.122, 0.626, 7.441], ["Al", 8.737, 8.18, 7.477], ["Al", 0.429, 9.056, 7.627], ["Al", 2.779, 14.146, 7.681], ["Al", -0.665, 6.467, 7.724], ["Li", 4.481, 5.501, 7.95], ["Al", -4.766, 13.116, 7.978], ["Al", 6.407, 11.325, 7.982], ["Li", 10.618, 0.923, 8.153], ["Al", 2.536, 3.421, 8.24], ["Li", 2.315, 0.624, 8.243], ["Li", 5.92, 8.463, 8.388], ["Al", 2.894, 9.791, 8.518], ["Al", -0.02, 2.248, 8.688], ["Li", 9.82, 5.752, 8.775], ["Li", 0.054, 13.431, 8.816], ["Al", -2.327, 11.761, 9.06], ["Li", 7.522, 1.124, 9.074], ["Li", -2.236, 8.888, 9.171], ["Al", 7.384, 4.009, 9.202], ["Al", 4.862, 2.627, 9.297], ["Li", 8.506, 10.298, 9.343], ["Al", 1.394, 5.765, 9.403], ["Al", 7.131, 15.038, 9.424], ["Al", 4.845, 13.565, 9.454], ["Li", 3.562, 7.441, 9.584], ["Al", 2.425, 12.252, 9.796], ["Al", 0.134, 10.724, 9.806], ["Al", 9.794, 3.046, 9.808], ["Al", -1.11, 4.62, 9.87], ["Al", 8.372, 7.71, 10.188], ["Al", 4.921, 0.108, 10.251], ["Al", 6.067, 6.233, 10.29], ["Li", -3.583, 13.972, 10.345], ["Al", 7.227, 12.434, 10.464], ["Li", 4.87, 10.9, 10.518], ["Al", 3.649, 4.778, 10.578], ["Li", 0.081, 8.007, 10.662], ["Al", 1.226, 3.341, 10.77], ["Al", 9.67, 0.403, 10.885], ["Al", 12.029, 1.861, 10.962], ["Al", 2.447, 9.566, 11.04], ["Al", 1.249, 14.384, 11.155], ["Al", -2.437, 6.629, 11.191], ["Al", -1.161, 12.855, 11.298], ["Li", 8.461, 5.145, 11.37], ["Al", -3.573, 11.401, 11.488], ["Al", 6.043, 3.695, 11.522], ["Al", 7.253, 9.842, 11.641], ["Li", 3.617, 2.183, 11.682], ["Al", 1.19, 0.721, 11.737], ["Al", 4.877, 8.388, 11.804], ["Li", 6.013, 14.596, 11.926], ["Al", 2.389, 6.933, 11.938], ["Al", 3.658, 13.166, 12.053], ["Al", 0.04, 5.502, 12.13], ["Al", 10.835, 4.012, 12.252], ["Li", 1.221, 11.735, 12.253], ["Al", -1.162, 10.215, 12.299], ["Al", 8.449, 2.519, 12.338], ["Li", 9.674, 8.791, 12.499], ["Al", 6.059, 1.101, 12.559], ["Al", -2.407, 14.975, 12.694], ["Al", 7.254, 7.249, 12.702], ["Al", -4.82, 13.486, 12.851], ["Li", 4.841, 5.816, 12.893], ["Al", 6.039, 12.009, 13.002], ["Al", 2.431, 4.357, 13.062], ["Al", 3.659, 10.566, 13.203], ["Li", -0.008, 2.878, 13.234], ["Al", 10.828, 1.381, 13.369], ["Al", 1.187, 9.077, 13.376], ["Al", -1.198, 7.65, 13.431], ["Li", 2.439, 15.29, 13.509], ["Al", 0.028, 13.85, 13.648], ["Al", 9.679, 6.154, 13.656], ["Li", -2.386, 12.378, 13.805], ["Al", 7.277, 4.671, 13.84], ["Al", 8.449, 10.896, 13.959], ["Al", 4.842, 3.204, 13.998], ["Al", 2.414, 1.731, 14.139], ["Li", 6.064, 9.407, 14.145], ["Al", 0.004, 0.265, 14.268], ["Al", 3.642, 7.955, 14.286], ["Li", 1.215, 6.494, 14.445], ["Al", 4.846, 14.153, 14.45], ["Al", -1.203, 5.031, 14.594], ["Al", 2.434, 12.688, 14.602], ["Al", 0.008, 11.226, 14.727], ["Li", 9.664, 3.53, 14.774], ["Al", -2.387, 9.768, 14.868], ["Al", 7.273, 2.066, 14.898], ["Al", 8.478, 8.284, 15.051], ["Li", 4.845, 0.596, 15.063], ["Al", 6.063, 6.8, 15.218], ["Al", -3.614, 14.482, 15.225], ["Li", 7.255, 13.019, 15.384], ["Al", 3.636, 5.342, 15.384]], "upper_crystal": {"fills_the_heights_above_A": 15.463, "vectors_A": [[-13.2696, 0.0, 0.0], [6.0317, -15.3541, 0.0], [-4.8253, -2.9381, 0.3143]], "atoms_A": [["Li", 0.017, -2.335, 15.384], ["Al", -1.189, -3.331, 13.026], ["Al", -2.396, -1.198, 14.441], ["Al", -2.396, -3.805, 15.541]]}}, "run_times": ["r²SCAN relaxation of the bulk, in our DFT code (4 atoms): 6 s on one H100.", "search for the boundary's low forms, on the learned potentials NEP89, PET-MAD-XS and PET-MAD, 5 runs: 9,675 to 9,798 s each on 32 vCPUs (AMD EPYC, Intel Xeon).", "anneals by molecular dynamics, and relaxations with a learned potential, and not DFT, 3 runs (380 to 412 atoms): 647 to 792 s each on one shared H100.", "r²SCAN relaxation of a form of the boundary, in our DFT code, 23 runs (380 to 412 atoms): 231 to 1,865 s each on 32 vCPUs (AMD EPYC, Intel Xeon).", "r²SCAN single points of the grains' perfect crystals, in our DFT code (4 atoms): 29 s on 16 vCPUs (Intel Xeon).", "r²SCAN single point of the bicrystal, in our DFT code, 2 runs (380 to 408 atoms): 63 to 72 s each on one H100.", "r²SCAN single points of the grains' perfect crystals, in our DFT code (4 atoms): 13 s on one H100.", "PBEsol relaxation of the bulk, in our DFT code (4 atoms): 7 s on one H100.", "PBEsol single point of the bicrystal, in our DFT code (380 atoms): 38 s on one H100.", "PBEsol single points of the grains' perfect crystals, in our DFT code (4 atoms): 12 s on one H100.", "RPBE relaxation of the bulk, in our DFT code (4 atoms): 7 s on one H100.", "RPBE single point of the bicrystal, in our DFT code (380 atoms): 43 s on one H100.", "RPBE single points of the grains' perfect crystals, in our DFT code (4 atoms): 12 s on one H100.", "r²SCAN transmission in our DFT code, 2 runs (576 to 590 atoms): 164 to 168 s each on one H100.", "PBEsol transmission in our DFT code (576 atoms): 163 s on one H100.", "LAK transmission in our DFT code (576 atoms): 918 s on one H100."]}